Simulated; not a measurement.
{"formula": "Ba2AlOsO6", "space_group": "Fm-3m", "property": "relaxed structure and formation energy", "method": {"name": "r²SCAN", "program": "dft", "known_error": "On oxides and halides in our tests, it missed measured formation enthalpies by 0.07 eV per atom and volumes by 1% on average. Its competing phases and elements may have used any of our builds. Put on one zero, their energies agreed within 0.13 meV per atom in nine of ten, but about one magnetic run in fifty ended in another state."}, "notes": ["A learned potential took the relaxation's first steps, and DFT finished it. No distortion of lower symmetry was looked for, except any that an order of spins or orbitals brings, so the crystal may be unstable against one.", "The values with spin–orbit coupling rest on a further run, with no atom moved and the spins started along c. All the others leave it out.", "The hull is built from a list of measured and predicted phases of these elements, in the same method. Most of those were relaxed by a learned potential and then loosely by DFT, which in a few left the potential's cell as it was.", "In our tests the cohesive energies of 22 transition metals missed by 0.4 eV per atom on average, and a compound carries its elements' errors in proportion.", "The formation energy is relative to bcc Ba, fcc Al, hcp Os and O₂ molecules.", "Our list of phases has no other structure of this formula, so none was compared.", "Its gap is called direct or indirect in the zone of the magnetic cell, which is twice as large as the crystal's primitive cell and folds its bands.", "The magnetic orders were compared without spin–orbit coupling, which is strong on Os, and can change which is lowest.", "r²SCAN can choose the wrong magnetic order, or give one to a crystal that really has none."], "caution": "Some of these results are doubtful; see the notes after them.", "values": {"formation_energy_eV_per_atom": -2.546, "energy_above_hull_meV_per_atom": 21, "cohesive_energy_eV_per_atom": 5.83, "band_gap_eV": 0.68, "gap_is_direct": false, "least_direct_gap_eV": 0.97, "density_g_per_cm3": 7.89, "volume_Å3_per_atom": 12.37, "magnetic_order": "antiferromagnetic", "kind_of_order_is_decided_in_this_method": true, "net_moment_μB_per_formula_unit": 0.0, "formation_energy_with_spin_orbit_eV_per_atom": -2.547, "band_gap_with_spin_orbit_eV": 0.72, "dimensions_of_bonding": 3, "is_polar": false, "nearest_neighbours_Å": {"Al–O": 1.96, "Os–O": 1.99, "Ba–O": 2.8}, "neighbours": {"Ba": "12 O at 2.80 Å [BaO₁₂ cuboctahedron]", "Al": "6 O at 1.96 Å [AlO₆ octahedron]", "Os": "6 O at 1.99 Å [OsO₆ octahedron]", "O": "1 Al at 1.96 Å, 1 Os at 1.99 Å (Al–O–Os 180°) and 4 Ba at 2.80 Å"}, "shortest_distances_of_other_pairs_Å": {"Ba–Al": 3.42, "Ba–Os": 3.42, "Ba–Ba": 3.95, "Al–Os": 3.95}, "lowest_mixture_of_other_formulas": [{"formula": "Ba2OsO5", "space_group": "Pnma", "share_of_atoms": 0.55, "formation_energy_eV_per_atom": -2.258, "structure_is_by_analogy": true}, {"formula": "BaAl2O4", "space_group": "P6_3", "share_of_atoms": 0.35, "formation_energy_eV_per_atom": -3.326, "structure_is_from": "the Materials Project"}, {"formula": "Ba2Os3O9", "space_group": "I23", "share_of_atoms": 0.087, "formation_energy_eV_per_atom": -1.839, "structure_is_by_analogy": true}, {"formula": "Os", "share_of_atoms": 0.013}], "energy_above_that_mixture_meV_per_atom": 21}, "structure": {"cell": {"a": 7.909}, "sites": [["Ba", "8c", 0.25, 0.25, 0.25], ["Al", "4a", 0, 0, 0], ["Os", "4b", 0.5, 0.5, 0.5], ["O", "24e", 0.2481, 0, 0]], "relaxed_in": "r²SCAN", "before_relaxation": {"source": "a calculated one from the Open Quantum Materials Database", "space_group": "Fm-3m", "cell": {"a": 7.924}, "sites": [["Ba", "8c", 0.25, 0.25, 0.25], ["Al", "4a", 0, 0, 0], ["Os", "4b", 0.5, 0.5, 0.5], ["O", "24e", 0.2469, 0, 0]]}}, "notes_on_the_results": {"notes": ["Through its 12 O, Ba shares faces with 6 Ba, 4 Al and 4 Os, and corners with 12 Ba. Through its 6 O, Al shares faces with 8 Ba, and corners with 6 Os. Through its 6 O, Os shares faces with 8 Ba, and corners with 6 Al.", "Without a U, the gap in r²SCAN of a compound with moments on an open d shell can be several times too narrow."]}, "run_times": {"relaxation_and_ground_state": ["The learned potential PET-MAD, first guess at the structure, which DFT may not use (10 atoms): 10 s on 4 vCPUs (Intel Xeon).", "r²SCAN single point, 9 runs: from 5 s (10 atoms, 5×5×5 k-mesh, light settings) to 16 s (20 atoms, 64 k-points, spin-polarised, light settings) on 4 vCPUs (Intel Xeon), summing to 89 s.", "r²SCAN single point (20 atoms, 150 k-points, spin-polarised): 15 s on 16 vCPUs (Intel Xeon).", "r²SCAN relaxation (10 atoms, 6×6×6 k-mesh, spin-polarised, 5 steps): 10 s on 4 vCPUs (Intel Xeon).", "r²SCAN relaxation (20 atoms, 150 k-points, spin-polarised, 5 steps): 17 s on 16 vCPUs (Intel Xeon).", "r²SCAN single point with band energies, 3 runs (20 atoms, 150 k-points, spin-polarised): from 7 s (bands at 6 k-points) to 15 s (bands at 19 k-points) on 16 vCPUs, summing to 36 s.", "r²SCAN single point with band energies (20 atoms, 64 k-points, bands at 12 k-points, spin-polarised): 26 s on 4 vCPUs (Intel Xeon).", "r²SCAN+SOC single point with band energies (20 atoms, 64 k-points, bands at 12 k-points): 13 s on 16 vCPUs (AMD EPYC).", "Together these used 31 vCPU-minutes."]}}